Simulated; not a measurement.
{"formula": "SnSb4Se7", "space_group": "P-3m1", "property": "shifts of the vibrations at Γ with pressure", "method": {"name": "harmonic modes at Γ, from force constants by displacements in r²SCAN+rVV10, in cells with 1% less and more volume, with the shape and atoms relaxed", "program": "The DFT code, with our own scripts for the modes and their slopes", "known_error": "In our tests on 14 insulators without moments, half of 62 measured slopes, all under 10 cm⁻¹ per GPa, were met within 0.4, and nine in ten within 1.1."}, "notes": ["A Grüneisen parameter is −d ln ν/d ln V, and a slope is that times the frequency over the bulk modulus, both at zero pressure and 0 K.", "Under 50 cm⁻¹ neither a Grüneisen parameter nor a slope counts as a value, since a small error in the forces can change them much.", "In our tests, two codes' Grüneisen parameters differed by up to 0.15 for lines above 170 cm⁻¹, and mostly by up to 0.4 for those from 90 to 150, and none under 90 was compared. For a line near 90 cm⁻¹ that pressure softens fast, they were −5.9 and −4.4.", "Polar modes are taken at their transverse frequencies.", "The values leave out spin–orbit coupling.", "The remaining notes are on the crystal's structure and ground state.", "The ground state's two gaps alone don't show whether spin–orbit coupling has inverted the bands."], "caution": "Some of these results are doubtful; see the notes after them.", "values": {"highest_mode_slope_cm-1_per_GPa": 2.9, "highest_mode_gruneisen_parameter": 0.48, "least_gruneisen_parameter_of_modes_from_50_cm-1": 0.2, "modes": [{"frequency_cm-1": 16, "symmetry": "Eu", "allowed_in": "infrared", "gruneisen_parameter": null, "slope_cm-1_per_GPa": null, "kinetic_energy_and_motion": "Sb 57%, Se 33%"}, {"frequency_cm-1": 28, "symmetry": "A2u", "allowed_in": "infrared", "gruneisen_parameter": null, "slope_cm-1_per_GPa": null, "kinetic_energy_and_motion": "Se 48%, Sb 44%"}, {"frequency_cm-1": 34, "symmetry": "Eg", "allowed_in": "Raman", "gruneisen_parameter": null, "slope_cm-1_per_GPa": null, "kinetic_energy_and_motion": "Sb 73%, Se 27%"}, {"frequency_cm-1": 49, "symmetry": "Eg", "allowed_in": "Raman", "gruneisen_parameter": null, "slope_cm-1_per_GPa": null, "kinetic_energy_and_motion": "Sb 77%, Se 23%"}, {"frequency_cm-1": 57, "symmetry": "Eu", "allowed_in": "infrared", "gruneisen_parameter": 4.2, "slope_cm-1_per_GPa": 6.9, "kinetic_energy_and_motion": "Se 51%, Sb 49%; stretches Sb–Se"}, {"frequency_cm-1": 58, "symmetry": "A1g", "allowed_in": "Raman", "gruneisen_parameter": 1.3, "slope_cm-1_per_GPa": 2.2, "kinetic_energy_and_motion": "Sb 51%, Se 49%"}, {"frequency_cm-1": 63, "symmetry": "Eu", "allowed_in": "infrared", "gruneisen_parameter": 1.4, "slope_cm-1_per_GPa": 2.6, "kinetic_energy_and_motion": "Sn 69%, Se 15%, Sb 15%"}, {"frequency_cm-1": 79, "symmetry": "Eu", "allowed_in": "infrared", "gruneisen_parameter": 5.2, "slope_cm-1_per_GPa": 12.0, "kinetic_energy_and_motion": "Se 66%, Sb 30%; stretches Sb–Se"}, {"frequency_cm-1": 83, "symmetry": "A1g", "allowed_in": "Raman", "gruneisen_parameter": 1.4, "slope_cm-1_per_GPa": 3.4, "kinetic_energy_and_motion": "Sb 51%, Se 49%"}, {"frequency_cm-1": 106, "symmetry": "Eg", "allowed_in": "Raman", "gruneisen_parameter": 1.8, "slope_cm-1_per_GPa": 5.5, "kinetic_energy_and_motion": "Se 76%, Sb 24%; stretches Sb–Se"}, {"frequency_cm-1": 107, "symmetry": "A2u", "allowed_in": "infrared", "gruneisen_parameter": 0.7, "slope_cm-1_per_GPa": 2.2, "kinetic_energy_and_motion": "Se 48%, Sn 36%, Sb 16%"}, {"frequency_cm-1": 130, "symmetry": "Eg", "allowed_in": "Raman", "gruneisen_parameter": 0.8, "slope_cm-1_per_GPa": 3.1, "kinetic_energy_and_motion": "Se 83%, Sb 17%; stretches Sb–Se"}, {"frequency_cm-1": 133, "symmetry": "Eu", "allowed_in": "infrared", "gruneisen_parameter": 0.7, "slope_cm-1_per_GPa": 2.7, "kinetic_energy_and_motion": "Se 90%"}, {"frequency_cm-1": 134, "symmetry": "Eg", "allowed_in": "Raman", "gruneisen_parameter": 1.0, "slope_cm-1_per_GPa": 3.9, "kinetic_energy_and_motion": "Se 91%"}, {"frequency_cm-1": 136, "symmetry": "Eu", "allowed_in": "infrared", "gruneisen_parameter": 0.8, "slope_cm-1_per_GPa": 3.2, "kinetic_energy_and_motion": "Se 97%"}, {"frequency_cm-1": 147, "symmetry": "A2u", "allowed_in": "infrared", "gruneisen_parameter": 0.2, "slope_cm-1_per_GPa": 0.8, "kinetic_energy_and_motion": "Se 75%, Sn 19%; stretches Sb–Se"}, {"frequency_cm-1": 150, "symmetry": "A1g", "allowed_in": "Raman", "gruneisen_parameter": 0.6, "slope_cm-1_per_GPa": 2.5, "kinetic_energy_and_motion": "Se 100%"}, {"frequency_cm-1": 160, "symmetry": "A2u", "allowed_in": "infrared", "gruneisen_parameter": 0.5, "slope_cm-1_per_GPa": 2.4, "kinetic_energy_and_motion": "Se 80%, Sn 18%"}, {"frequency_cm-1": 191, "symmetry": "A2u", "allowed_in": "infrared", "gruneisen_parameter": 0.46, "slope_cm-1_per_GPa": 2.6, "kinetic_energy_and_motion": "Se 52%, Sb 42%; stretches Sb–Se"}, {"frequency_cm-1": 197, "symmetry": "A2u", "allowed_in": "infrared", "gruneisen_parameter": 0.63, "slope_cm-1_per_GPa": 3.6, "kinetic_energy_and_motion": "Se 50%, Sb 49%; stretches Sb–Se"}, {"frequency_cm-1": 202, "symmetry": "A1g", "allowed_in": "Raman", "gruneisen_parameter": 0.5, "slope_cm-1_per_GPa": 3.0, "kinetic_energy_and_motion": "Se 51%, Sb 49%; stretches Sb–Se"}, {"frequency_cm-1": 206, "symmetry": "A1g", "allowed_in": "Raman", "gruneisen_parameter": 0.48, "slope_cm-1_per_GPa": 2.9, "kinetic_energy_and_motion": "Se 51%, Sb 49%; stretches Sb–Se"}], "bulk_modulus_GPa": 34, "percent_change_of_axes_for_1_percent_of_volume": {"a": 0.17, "c": 0.66}}, "structure": {"cell": {"a": 4.059, "c": 22.803}, "sites": [["Sn", "1a", 0, 0, 0], ["Sb", "2d", "1/3", "2/3", 0.1619], ["Sb", "2d", "1/3", "2/3", 0.4182], ["Se", "1b", 0, 0, 0.5], ["Se", "2c", 0, 0, 0.2283], ["Se", "2d", "1/3", "2/3", 0.649], ["Se", "2d", "1/3", "2/3", 0.9211]], "relaxed_in": "r²SCAN+rVV10", "starting_structure": "a calculated one from the Alexandria database"}, "ground_state": {"method": "r²SCAN+rVV10", "program": "dft", "energy_above_hull_meV_per_atom": 22, "magnetic_order": "none"}, "notes_on_the_results": {"notes": ["The lowest frequency is too near zero to tell whether the crystal would distort, since for such a vibration a real one under 20 cm⁻¹ can't be told from an imaginary one.", "A separate calculation of its harmonic spectrum, by frozen waves, found no imaginary mode at its own wavevectors.", "The remaining notes are on the crystal's structure and ground state.", "Another structure of this formula, one built by analogy with a form of SnSb₄S₇, in space group P2_1/m, lies 14 meV per atom below the crystal.", "In r²SCAN+rVV10, a gap as narrow as this crystal's is often half the real one, or less."]}, "run_times": {"this_property": ["r²SCAN+rVV10 relaxation in a fixed cell, 7 runs (12 atoms, 144 k-points): from 7 s (1 step) to 27 s (5 steps) on 16 vCPUs (AMD EPYC), summing to 1.7 min.", "r²SCAN+rVV10 finite-difference Γ-point phonons with their ground state, 4 runs (12 atoms): from 3.0 min (144 k-points) to 9.1 min (576 k-points) on 16 vCPUs (Intel Xeon), summing to 23 min.", "Together these used 6.7 vCPU-hours."]}}